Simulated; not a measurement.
{"material": "amorphous As₃₁Si₁₁Se₃₁S₂₇", "family": "infrared chalcogenide glasses", "design": {"base": "As", "second": "Si", "second_percent": 11, "third": "Se", "third_percent": 31, "fourth": "S", "fourth_percent": 27}, "nominal_atomic_percent": {"As": 31.0, "S": 27.0, "Se": 31.0, "Si": 11.0}, "method": "One cell of this glass, which learned potentials quenched from the melt and DFT then relaxed. One cell's values scatter about the glass's. The melts were cooled under a load, which was chosen to bring six trial glasses near their measured densities. So fast a quench leaves more disorder than a real glass has, and the composition may really crystallise or unmix. VASP then calculated the cells in r²SCAN+rVV10 at one k-point, without spin. A cell counts as relaxed if no force is over 0.15 eV/Å. A learned potential proposes how the ions follow a strain or a field, and directions in which it slides are pinned. That can leave one cell's modulus a fifth too high. The moduli are Voigt's averages, an upper bound. Neighbours are counted within 0.4 Å of the sum of their covalent radii but not across four-membered rings, and their means are over the atoms. The mean bond length averages each kind of bond's median. The formation energy is from the elements' crystals and molecules, whose runs had their own cutoff and k-meshes, with no correction. The electrons' responses are plain r²SCAN's. The spectrum is of independent electrons on a finer mesh, with the empty bands raised by HSE06's shift. Tauc's line is fitted where α is 100,000 to 400,000 per cm. The index is at 1550 nm, from that spectrum alone. The index leaves out the defects' absorption, below the Tauc gap or under 0.25 eV in r²SCAN. A nearly gapless cell's index can be a fifth from the others'.", "check_against_measurements": {"summary": "Against measurements on chalcogenide films and glasses, this method's mean error, and its root-mean-square error in a change, were: density 3% low and 4% (32 cases, and 1 with no value); Young's modulus 14% low and 20% (32 cases); index 7% high and 11% (18 cases); dielectric constant κ 4% high and 24% (8 cases, and 2 with no value); Tauc gap 22% low and 29% (27 cases). Over amorphous materials of all sorts, they were 1% high and 2% for 50 bond lengths, and 1% high and 13% for 53 coordination numbers. Between like materials the Tauc gap did no better than predicting no change. There were too few cases to judge dielectric constant κ. No formation energy or thermal conductivity was compared.", "properties": {"density": {"bar": "met", "least_change_taken_as_resolved": "10%"}, "Young's modulus": {"bar": "missed, with an error in a change of 20%, against a bar of 13% and 44% for predicting no change", "least_change_taken_as_resolved": "22%"}, "refractive index": {"bar": "missed, with an error in a change of 11%, against a bar of 3.5% and 22% for predicting no change", "least_change_taken_as_resolved": "13%"}, "mean bond length": {"bar": "missed, with an error in a change of 2.7% among films, against a bar of 2% and 22% for predicting no change", "least_change_taken_as_resolved": "4%"}, "mean coordination number": {"bar": "missed, with an error in a change of 13% (15% among films), against a bar of 10% and 69% for predicting no change", "least_change_taken_as_resolved": "17%"}}, "failed": {"Tauc gap, between like materials": "an error in a change of 29%, against a bar of 9% and 24% for predicting no change"}}, "atoms_in_the_cell": {"As": 30, "S": 26, "Se": 30, "Si": 11}, "density_g_per_cm3": 3.572, "youngs_modulus_gpa": 15.893, "mean_coordination": 2.536, "mean_bond_length_angstrom": 2.321, "formation_energy_ev_per_atom": -0.219, "static_dielectric_constant": 8.031, "refractive_index": 2.486, "tauc_gap_ev": 1.938, "bulk_modulus_gpa": 12.405, "shear_modulus_gpa": 6.177, "electronic_dielectric_constant": 5.945, "hse06_gap_between_levels_at_gamma_ev": 2.19, "failures": [], "structure_from_the_learned_potential": {"cubic_cell_side_angstrom": 13.95, "positions_angstrom": {"As": [[3.956, 8.808, 6.36], [5.374, 6.367, 2.333], [4.806, 1.049, 12.305], [1.665, 12.497, 7.688], [4.126, 13.786, 5.288], [0.901, 9.176, 4.418], [1.565, 13.936, 11.067], [1.275, 4.345, 10.53], [9.977, 11.71, 1.128], [10.118, 11.491, 5.985], [7.01, 5.97, 9.702], [11.576, 2.694, 6.015], [8.347, 0.889, 10.96], [6.113, 10.545, 12.097], [7.654, 2.508, 9.21], [13.548, 3.074, 3.233], [12.646, 13.302, 4.293], [7.601, 2.746, 2.739], [1.222, 0.851, 13.378], [1.441, 2.193, 8.328], [3.542, 12.829, 12.136], [6.895, 3.985, 0.688], [12.434, 12.053, 9.503], [1.175, 4.203, 6.88], [13.594, 9.846, 9.129], [1.338, 9.411, 0.522], [11.724, 13.41, 0.446], [13.811, 12.22, 11.616], [10.381, 2.887, 12.988], [4.545, 6.082, 9.437]], "S": [[1.603, 4.209, 2.952], [8.274, 10.552, 5.012], [6.747, 3.907, 10.694], [3.303, 3.691, 6.081], [6.759, 4.082, 4.38], [2.973, 3.042, 9.759], [9.518, 3.506, 6.479], [11.27, 6.784, 0.891], [11.131, 9.544, 6.73], [13.03, 9.832, 0.627], [12.885, 7.164, 11.576], [0.61, 1.753, 4.8], [13.735, 2.784, 9.758], [6.121, 0.779, 0.25], [4.095, 9.54, 11.853], [1.063, 10.332, 7.476], [0.922, 7.149, 0.634], [5.83, 8.083, 5.216], [11.312, 11.453, 4.059], [10.903, 6.702, 8.521], [9.875, 5.967, 11.826], [7.869, 8.666, 8.033], [13.278, 13.384, 2.111], [5.916, 11.708, 7.484], [7.723, 13.941, 5.94], [1.984, 10.021, 2.628]], "Se": [[5.708, 11.164, 0.465], [1.253, 5.841, 8.605], [5.245, 12.103, 3.947], [3.905, 1.358, 3.4], [13.349, 13.404, 7.803], [9.113, 6.893, 5.026], [3.075, 2.369, 13.324], [2.376, 7.354, 5.211], [10.925, 1.063, 4.303], [7.508, 6.234, 1.243], [4.021, 5.991, 11.864], [12.351, 4.58, 4.709], [8.697, 13.055, 9.367], [8.353, 13.013, 2.336], [12.616, 3.866, 13.067], [2.409, 12.876, 0.289], [6.707, 5.299, 7.372], [10.231, 9.431, 10.413], [4.595, 4.309, 1.331], [2.012, 12.595, 5.317], [8.883, 12.249, 12.928], [10.671, 1.574, 10.989], [10.397, 1.405, 0.894], [4.33, 8.065, 0.966], [1.037, 10.204, 11.072], [5.642, 1.181, 8.708], [4.248, 8.396, 8.723], [7.174, 8.364, 12.381], [9.74, 3.892, 2.864], [13.004, 7.758, 3.685]], "Si": [[6.839, 12.02, 5.548], [13.039, 7.863, 1.417], [7.182, 12.879, 0.392], [11.727, 5.952, 12.915], [4.986, 7.831, 12.753], [6.984, 13.51, 7.917], [11.0, 7.286, 10.575], [8.793, 4.624, 4.78], [7.364, 7.286, 6.451], [9.989, 8.626, 8.272], [2.433, 2.823, 4.344]]}}, "structure_relaxed_by_dft": {"cubic_cell_side_angstrom": 13.886, "positions_angstrom": {"As": [[3.749, 8.719, 6.127], [4.501, 6.914, 2.334], [5.168, 0.976, 12.04], [1.642, 12.383, 7.799], [4.011, 13.776, 5.262], [0.643, 9.059, 4.345], [1.794, 0.092, 11.427], [1.311, 4.269, 10.565], [10.269, 11.57, 1.291], [9.992, 11.269, 5.914], [6.888, 5.999, 9.708], [11.205, 2.613, 6.122], [8.548, 0.708, 10.746], [6.9, 10.181, 11.879], [7.874, 2.751, 9.454], [13.137, 2.896, 3.373], [12.603, 13.171, 4.548], [6.818, 2.741, 2.629], [1.809, 0.922, 13.781], [1.437, 2.23, 8.268], [3.84, 12.711, 12.213], [6.188, 4.408, 0.81], [12.547, 12.043, 9.997], [0.993, 4.311, 6.914], [13.662, 9.821, 9.352], [1.252, 9.375, 0.478], [12.094, 13.248, 0.714], [0.314, 12.053, 11.944], [10.549, 2.698, 13.058], [4.402, 6.144, 9.356]], "S": [[1.194, 4.071, 2.906], [8.14, 10.451, 4.872], [6.566, 3.994, 10.81], [3.098, 3.792, 5.979], [6.283, 3.89, 4.524], [3.011, 3.087, 9.639], [9.056, 3.202, 6.38], [11.162, 6.589, 0.768], [10.971, 9.302, 6.582], [12.806, 9.702, 0.553], [12.829, 7.058, 11.416], [0.376, 1.798, 5.043], [13.727, 2.721, 9.812], [6.836, 0.904, 13.682], [4.801, 9.666, 11.177], [0.809, 10.322, 7.448], [0.888, 7.116, 0.613], [5.657, 7.93, 5.087], [11.334, 11.316, 4.068], [10.769, 6.485, 8.355], [9.908, 5.644, 11.632], [7.716, 8.546, 7.911], [13.531, 13.249, 2.474], [6.156, 11.928, 7.497], [7.678, 0.063, 5.479], [1.807, 9.94, 2.633]], "Se": [[6.116, 11.224, 0.076], [1.196, 5.88, 8.674], [5.075, 12.013, 3.949], [3.575, 1.344, 3.348], [13.306, 13.389, 8.215], [8.906, 6.612, 5.045], [3.67, 2.399, 13.247], [2.102, 7.232, 5.152], [10.826, 0.924, 4.368], [6.816, 6.409, 1.982], [3.627, 6.337, 11.707], [11.894, 4.482, 4.754], [9.284, 13.677, 8.612], [8.517, 12.924, 2.248], [12.746, 3.768, 13.002], [3.069, 12.877, 0.589], [6.407, 5.221, 7.404], [10.124, 9.194, 10.276], [3.874, 4.814, 1.351], [1.894, 12.608, 5.411], [9.499, 12.112, 12.867], [10.85, 1.424, 11.061], [10.799, 1.331, 1.097], [4.115, 8.656, 0.601], [1.593, 10.3, 10.87], [5.99, 1.517, 8.466], [4.168, 8.419, 8.459], [7.222, 7.871, 12.553], [9.092, 3.699, 2.688], [12.762, 7.564, 3.584]], "Si": [[6.792, 12.01, 5.433], [12.866, 7.741, 1.328], [7.678, 12.864, 0.145], [11.73, 5.791, 12.748], [4.927, 7.991, 12.469], [7.252, 13.777, 7.561], [10.938, 7.061, 10.406], [8.35, 4.382, 4.713], [7.139, 7.13, 6.388], [9.833, 8.401, 8.135], [2.14, 2.834, 4.353]]}}, "run_times": ["melt and quench on a learned NEP in LAMMPS, and an anneal on PET-MAD-S 1.6, 6 runs (97 to 103 atoms): 1,059 to 1,401 s each on 4 vCPUs (AMD EPYC).", "r²SCAN+rVV10 relaxation in VASP, 6 runs (97 to 103 atoms): 317 to 2,532 s each on 16 vCPUs (AMD EPYC).", "r²SCAN response to a field in VASP, 4 runs (97 to 103 atoms): 1,048 to 2,555 s each on 16 vCPUs (AMD EPYC, Intel Xeon).", "r²SCAN+rVV10 force constants in VASP, 4 runs (97 to 103 atoms): 320 to 762 s each on 16 vCPUs (AMD EPYC, Intel Xeon).", "r²SCAN+rVV10 elastic constants in VASP, 6 runs (97 to 103 atoms): 603 to 1,136 s each on 16 vCPUs (AMD EPYC, Intel Xeon).", "HSE06 levels in VASP, 4 runs (97 to 103 atoms): 208 to 248 s each on 16 vCPUs (AMD EPYC, Intel Xeon).", "r²SCAN optical spectrum in VASP, 4 runs (97 to 103 atoms): 401 to 836 s each on 16 vCPUs (AMD EPYC, Intel Xeon)."]}